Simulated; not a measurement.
{"formula": "GdAgGe", "space_group": "P-62m", "property": "sound speeds, the Debye temperature, and rough estimates of the thermal conductivity", "method": {"name": "Christoffel's equation for sound, starting from the crystal as relaxed in r²SCAN+D3", "program": "dft", "run_in": "r²SCAN+D3", "by_quantity": ["Debye temperature, longitudinal speed of sound, transverse speed of sound: r²SCAN+D3, from the elastic constants"], "in_general": "The elastic constants, from strained cells in the ground state's own method, give the speeds and the Debye temperature. Cahill's model gives the conductivity of a glass, and Slack's formula a rough one for the crystal, with no scattering calculated and the anharmonicity guessed from Poisson's ratio. In our test on 51 measured crystals, with r²SCAN's elastic constants, Slack's was typically off by a factor of 2.6, either way. The ground state's own program gives the stresses. Our own scripts fit the elastic constants to them, and apply the published formulas."}, "structure": {"cell": {"a": 7.138, "c": 4.217}, "sites": [["Gd", "3f", 0.4158, 0, 0], ["Ag", "3g", 0.7506, 0, 0.5], ["Ge", "1a", 0, 0, 0], ["Ge", "2d", "1/3", "2/3", 0.5]], "relaxed_in": "r²SCAN+D3", "starting_structure": "a measured one from the Crystallography Open Database"}, "values": {"longitudinal_sound_speed_of_a_polycrystal_in_km/s": 4.3, "shear_sound_speed_of_a_polycrystal_in_km/s": 2.48, "Debye_mean_of_the_sound_speeds_in_km/s": 2.75, "highest_sound_speed_in_any_direction_in_km/s": 4.46, "lowest_sound_speed_in_any_direction_in_km/s": 2.25, "acoustic_impedance_of_a_polycrystal_in_MRayl": 38.8, "Debye_temperature_from_the_elastic_constants_in_K": 298, "least_lattice_thermal_conductivity_at_300_K_by_Cahill's_model_in_W/(m_K)": 0.64, "lattice_thermal_conductivity_at_300_K_by_Slack's_formula_in_W/(m_K)": null}, "notes_on_the_results": {"notes": ["Sound, from the elastic constants by the DFT code's r²SCAN+D3: in a polycrystal 4.30 km/s lengthwise and 2.48 in shear, from a bulk modulus of 92.5 GPa, a shear modulus of 55.8 GPa and a density of 9.04 g/cm³. Its acoustic impedance is 38.8 MRayl.", "The three waves' speeds in km/s are 4.13, 2.75 and 2.38 along a; 4.21, 2.75 and 2.75 along c. Over all directions they range from 2.25 to 4.46.", "Debye temperature: 298 K, from a mean speed of 2.75 km/s, which is over the single crystal's directions and weights the slowest waves most.", "Cahill's model gives 0.64 W/(m K) at 300 K for the conductivity that its lattice would have as a glass, which is roughly the least that it could have.", "In r²SCAN+D3 it is a metal, whose electrons carry and scatter heat, so Slack's estimate is left out."]}, "run_times": {"this_calculation": ["r²SCAN+D3 relaxation in a fixed cell for the elastic constants, 9 runs (18 atoms, 308 k-points, spin-polarised): from 5.8 min (4 steps) to 24 min (5 steps) on 16 vCPUs, summing to 1.9 h."]}}